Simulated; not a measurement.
{"material": "amorphous SiO₂/largely crystalline HfO₂ with an oxide layer of 50% Ta and 50% Tl", "family": "dipole layers between amorphous silica and largely crystalline hafnia", "design": {"dopant": "Tl", "codopant": "Ta", "share": 50}, "added_cations_1e14_per_cm2": {"Ta": 3.63, "Tl": 3.63}, "method": "Learned potentials made this structure. NEP89 quenched the two films, and PET-MAD relaxed them, and then, with every mass set to 25 u, melted the middle of the stack at 5000 K, held it at 3200 K for 4.5 ps, cooled it to 1400 K in 9 ps and then to 100 K, and relaxed it. r²SCAN at 500 eV (PAW, Γ point, dipole correction) then relaxed it for up to 12 steps, towards 0.12 eV/Å. Atoms tagged 0 stayed where the potentials put them, and those tagged 2 moved as one body. The undoped stacks' and crystalline oxides' values were calculated beforehand in the DFT code, with the same PAW files. A threshold shift is the vacuum step of a blank, which is the same stack with a layer of HfO₂, less this stack's.", "check_against_measurements": "This method missed its check: for six elements, differences between mean shifts were 0.32 V off, where 0.25 was allowed and predicting no change gives 0.44. That supports a large change's direction, and not its size. The other quantities are unchecked. No measured shift was compared for Tl.", "limits": "There is no silicon channel, gate metal or fixed charge, and the layer was put at the interface by hand. The potentials have no explicit long-range electrostatics. PET-MAD's energies favour large dipoles more than r²SCAN's do, so it probably exaggerates differences between layers. The slab's free faces can set its gap. The melt's height is fixed by an assumed volume for each oxide, which the added thickness mostly repeats.", "note": "This is one small glass. Its step scatters from glass to glass by 0.6 to 1.2 V, depending on the layer, so only the mean of many is a prediction. A state's shares are as the DFT code divides it among the atoms, and another division would give other shares.", "zero_of_the_shifts": "The blank only adds HfO₂ to HfO₂, which should shift nothing, yet its vacuum step lies 0.26 ± 0.05 V from that of the stack with no layer, for an unknown cause. So the zero of these shifts is unsure by about that much, and those from the blank were mostly more negative than the measured ones.", "threshold_shift_of_all_cells_V": {"mean": -0.627, "standard_error": 0.073, "cells": 128, "mean_from_the_stack_with_no_layer": -0.362}, "r2SCAN": {"vacuum_step_hafnia_less_silica_eV": -0.759, "slab_gap_eV": 3.609, "highest_filled_state_shares": {"O": 0.67, "Si": 0.03, "Hf": 0.01, "Tl": 0.28, "Ta": 0.01}, "lowest_empty_state_shares": {"O": 0.39, "Si": 0.01, "Hf": 0.1, "Tl": 0.03, "Ta": 0.47}, "threshold_shift_V": -0.867, "largest_force_left_eV_per_angstrom": 0.699, "dopants": {"Ta": {"effective_coordination_number": 5.16, "oxygen_bond_angstrom": 1.95, "share_of_its_oxygens_on_Si": 0.37, "share_of_its_oxygens_on_Hf": 0.42}, "Tl": {"effective_coordination_number": 3.93, "oxygen_bond_angstrom": 2.726, "share_of_its_oxygens_on_Si": 0.56, "share_of_its_oxygens_on_Hf": 0.38}}, "Si_O_Si_bridges": 43, "oxygens_on_one_Si": 10, "O_O_bonds": 0}, "structure_from_the_learned_potentials": {"cell_angstrom": [10.5, 10.5, 30.0], "elements": "O O O Si O Si Si Si O O O O O O Si O Si Si O O O O O O Si O Si O O Si Si Si O Si O O O Si Si O O O O O O O O Si O O O Si O Si O O O O O O Si O Si O Si O Si O Si O Si O O O O O O O Hf O O O O O O Hf Hf Hf O Hf O Hf O O Hf O O O O O O O O O O Hf O O Hf O O O O Hf O Hf Hf O O O O Hf O Hf O O Hf O O O Hf Hf O O Hf Hf Hf Hf O Hf Hf O O Hf O Tl Ta O Tl Ta Ta O Tl O O O O O O O Tl O O Ta", "tags": "10100011111111100111100011000101010111110011101110101110000000100111000011211211212212221111122212121121122211221111222221211221111121222221222111111111111111111111", "positions_angstrom": [[3.87, 8.07, 11.073], [4.009, 0.845, 6.026], [0.433, 0.401, 15.45], [4.506, 9.771, 6.141], [3.148, 3.468, 6.494], [2.521, 4.906, 7.09], [3.526, 4.924, 10.044], [8.341, 3.105, 9.295], [4.722, 10.221, 12.383], [7.862, 5.357, 12.256], [9.145, 1.886, 14.219], [6.283, 6.437, 14.035], [2.222, 5.377, 10.889], [6.366, 7.474, 11.605], [3.06, 2.914, 17.059], [4.399, 2.02, 8.386], [7.486, 9.611, 6.333], [5.251, 2.543, 9.675], [2.449, 0.129, 13.816], [1.198, 2.533, 14.202], [8.364, 7.89, 12.98], [7.993, 0.663, 6.191], [10.472, 0.589, 6.576], [8.596, 8.468, 5.918], [5.921, 0.09, 11.418], [8.838, 3.39, 10.836], [9.773, 7.464, 6.474], [3.448, 8.718, 5.43], [9.188, 4.302, 8.604], [1.787, 1.128, 14.856], [3.411, 1.947, 7.089], [9.264, 4.673, 11.806], [0.634, 7.739, 5.585], [10.161, 3.17, 14.418], [2.069, 1.305, 7.747], [9.683, 10.031, 13.216], [1.7, 7.563, 12.506], [7.222, 6.755, 12.752], [1.215, 6.65, 11.264], [7.417, 10.263, 11.992], [2.666, 6.396, 6.382], [0.243, 10.16, 8.971], [9.348, 8.877, 10.687], [4.014, 3.403, 10.361], [10.258, 5.862, 11.304], [9.349, 5.873, 6.401], [5.827, 9.824, 10.019], [8.7, 9.264, 12.154], [1.101, 7.667, 10.004], [8.902, 1.745, 8.47], [5.751, 1.636, 10.919], [9.834, 4.478, 7.115], [4.805, 5.654, 10.684], [9.515, 0.358, 14.624], [10.031, 4.07, 13.074], [1.863, 9.152, 7.27], [10.144, 7.732, 8.051], [6.03, 9.548, 5.56], [9.42, 3.087, 6.31], [0.948, 4.583, 7.264], [9.185, 1.55, 6.869], [3.348, 5.159, 8.447], [5.131, 7.224, 10.617], [7.209, 9.273, 7.895], [2.166, 7.961, 6.156], [8.361, 10.36, 15.642], [10.418, 8.606, 9.446], [6.697, 3.193, 9.175], [1.078, 0.036, 7.631], [4.611, 9.432, 7.739], [5.838, 8.989, 8.693], [5.655, 7.423, 9.082], [3.154, 7.672, 20.58], [5.928, 4.257, 20.913], [1.742, 4.235, 24.518], [3.244, 5.894, 18.754], [8.672, 8.158, 17.434], [4.181, 0.726, 24.568], [9.84, 0.818, 19.378], [3.968, 8.369, 14.133], [1.777, 2.488, 22.561], [8.62, 2.531, 18.871], [1.741, 0.735, 24.514], [6.994, 7.729, 24.518], [0.676, 0.717, 20.944], [5.618, 4.229, 23.044], [0.37, 4.232, 23.042], [8.287, 5.978, 24.142], [0.635, 4.242, 20.923], [7.277, 2.49, 20.47], [9.785, 3.946, 15.738], [1.941, 5.968, 20.45], [2.851, 1.714, 15.979], [4.184, 4.228, 24.568], [5.618, 0.727, 23.045], [9.431, 0.731, 24.57], [6.31, 8.395, 15.953], [1.779, 9.48, 22.56], [8.455, 7.822, 20.401], [9.434, 4.23, 24.568], [0.416, 9.507, 19.019], [0.656, 7.672, 20.853], [9.75, 2.483, 22.752], [0.605, 2.449, 19.022], [8.244, 10.256, 18.693], [8.285, 9.478, 24.144], [9.755, 9.483, 22.754], [4.502, 2.478, 22.755], [7.277, 9.5, 20.449], [4.218, 7.295, 17.009], [7.028, 5.98, 22.559], [9.753, 5.98, 22.749], [3.491, 9.459, 18.834], [4.708, 4.228, 19.184], [5.905, 7.72, 20.898], [9.839, 4.196, 19.328], [8.284, 2.48, 24.145], [4.503, 9.477, 22.752], [7.03, 9.474, 22.561], [6.993, 4.232, 24.515], [1.743, 7.729, 24.512], [4.763, 0.602, 18.961], [1.779, 5.977, 22.556], [9.852, 7.592, 18.956], [0.59, 5.901, 18.939], [4.504, 5.978, 22.752], [0.367, 0.733, 23.045], [5.825, 5.926, 18.975], [3.18, 0.723, 20.566], [8.429, 4.208, 20.785], [2.011, 9.457, 20.377], [2.056, 2.379, 20.44], [9.435, 7.728, 24.565], [8.476, 0.784, 20.887], [0.37, 7.729, 23.04], [5.622, 7.727, 23.045], [3.034, 5.977, 24.14], [3.033, 2.479, 24.143], [4.183, 7.727, 24.568], [7.272, 5.99, 20.417], [3.035, 9.476, 24.142], [7.027, 2.478, 22.562], [6.99, 0.728, 24.515], [4.576, 7.672, 19.115], [5.809, 2.522, 19.062], [1.121, 1.732, 10.973], [2.982, 9.229, 12.42], [3.17, 4.114, 20.506], [3.824, 3.833, 13.427], [4.937, 7.302, 15.159], [7.31, 9.565, 17.043], [6.077, 9.064, 18.795], [7.286, 2.895, 16.429], [3.664, 5.759, 15.104], [5.96, 0.482, 17.262], [1.919, 4.07, 16.927], [2.066, 10.149, 11.191], [3.262, 2.181, 18.527], [5.884, 0.588, 20.726], [4.381, 3.899, 17.093], [9.585, 6.467, 15.414], [8.626, 5.793, 18.859], [1.342, 6.934, 16.539], [2.724, 5.864, 16.802]]}, "structure_after_r2SCAN": {"cell_angstrom": [10.5, 10.5, 30.0], "elements": "O O O Si O Si Si Si O O O O O O Si O Si Si O O O O O O Si O Si O O Si Si Si O Si O O O Si Si O O O O O O O O Si O O O Si O Si O O O O O O Si O Si O Si O Si O Si O Si O O O O O O O Hf O O O O O O Hf Hf Hf O Hf O Hf O O Hf O O O O O O O O O O Hf O O Hf O O O O Hf O Hf Hf O O O O Hf O Hf O O Hf O O O Hf Hf O O Hf Hf Hf Hf O Hf Hf O O Hf O Tl Ta O Tl Ta Ta O Tl O O O O O O O Tl O O Ta", "tags": "10100011111111100111100011000101010111110011101110101110000000100111000011211211212212221111122212121121122211221111222221211221111121222221222111111111111111111111", "positions_angstrom": [[4.297, 7.732, 11.398], [4.009, 0.845, 6.026], [0.756, 0.087, 15.407], [4.506, 9.771, 6.141], [3.148, 3.468, 6.494], [2.521, 4.906, 7.09], [3.611, 4.846, 10.019], [8.371, 3.089, 9.314], [4.972, 10.058, 12.515], [8.212, 5.173, 12.606], [9.524, 1.685, 14.358], [6.175, 6.274, 13.714], [2.385, 5.386, 10.9], [6.878, 7.051, 11.277], [3.677, 2.37, 16.885], [4.399, 2.02, 8.386], [7.486, 9.611, 6.333], [5.26, 2.476, 9.702], [2.521, -0.027, 13.554], [1.554, 2.33, 14.274], [8.368, 7.864, 13.044], [7.993, 0.663, 6.191], [10.472, 0.589, 6.576], [8.596, 8.468, 5.918], [6.035, 0.03, 11.444], [8.922, 3.344, 10.837], [9.773, 7.464, 6.474], [3.448, 8.718, 5.43], [9.188, 4.302, 8.604], [2.072, 0.861, 14.793], [3.411, 1.947, 7.089], [9.501, 4.496, 11.873], [0.634, 7.739, 5.585], [10.536, 2.997, 14.418], [2.069, 1.305, 7.747], [9.905, 9.918, 13.09], [1.832, 7.515, 12.467], [7.415, 6.578, 12.713], [1.322, 6.597, 11.241], [7.567, 10.239, 11.94], [2.666, 6.396, 6.382], [0.243, 10.16, 8.971], [9.416, 8.762, 10.684], [3.981, 3.3, 10.372], [10.412, 5.742, 11.344], [9.349, 5.873, 6.401], [5.862, 9.79, 10.039], [8.789, 9.179, 12.142], [1.154, 7.605, 9.972], [8.902, 1.745, 8.47], [5.736, 1.571, 10.965], [9.834, 4.478, 7.115], [5.02, 5.429, 10.512], [9.837, 0.107, 14.577], [10.391, 3.715, 12.954], [1.863, 9.152, 7.27], [10.144, 7.732, 8.051], [6.03, 9.548, 5.56], [9.42, 3.087, 6.31], [0.948, 4.583, 7.264], [9.185, 1.55, 6.869], [3.348, 5.159, 8.447], [5.435, 6.974, 10.602], [7.209, 9.273, 7.895], [2.166, 7.961, 6.156], [8.707, 9.897, 15.476], [10.47, 8.571, 9.436], [6.721, 3.128, 9.233], [1.078, 0.036, 7.631], [4.611, 9.432, 7.739], [5.838, 8.989, 8.693], [5.655, 7.423, 9.082], [3.795, 6.97, 20.443], [6.576, 3.572, 20.686], [2.4, 3.514, 24.298], [3.893, 5.208, 18.616], [9.172, 7.507, 17.108], [4.839, 0.004, 24.348], [10.45, 0.11, 19.123], [4.009, 8.28, 14.346], [2.436, 1.767, 22.341], [9.231, 1.836, 18.651], [2.399, 0.014, 24.294], [7.652, 7.008, 24.299], [1.306, 0.013, 20.708], [6.277, 3.508, 22.825], [1.029, 3.51, 22.822], [8.945, 5.257, 23.922], [1.26, 3.528, 20.69], [7.917, 1.795, 20.255], [10.294, 3.952, 15.639], [2.577, 5.253, 20.274], [3.3, 1.19, 15.825], [4.842, 3.506, 24.349], [6.277, 0.006, 22.826], [10.09, 0.009, 24.35], [6.568, 7.822, 15.869], [2.438, 8.758, 22.34], [9.104, 7.166, 20.037], [10.093, 3.508, 24.348], [0.998, 8.814, 18.8], [1.296, 6.925, 20.582], [10.408, 1.761, 22.532], [1.225, 1.738, 18.772], [8.796, 9.614, 18.431], [8.943, 8.756, 23.924], [10.413, 8.762, 22.535], [5.16, 1.756, 22.535], [7.949, 8.798, 20.231], [4.44, 6.811, 16.971], [7.687, 5.259, 22.339], [10.411, 5.259, 22.529], [4.082, 8.778, 18.718], [5.342, 3.555, 19.002], [6.574, 7.019, 20.692], [10.462, 3.478, 19.074], [8.942, 1.758, 23.925], [5.162, 8.755, 22.532], [7.688, 8.753, 22.342], [7.652, 3.51, 24.295], [2.401, 7.007, 24.292], [5.347, -0.075, 18.837], [2.438, 5.255, 22.336], [10.542, 6.875, 18.475], [1.362, 5.09, 18.622], [5.162, 5.256, 22.532], [1.026, 0.012, 22.825], [6.471, 5.266, 18.758], [3.803, 0.071, 20.363], [9.068, 3.53, 20.528], [2.593, 8.754, 20.171], [2.663, 1.707, 20.216], [10.093, 7.007, 24.345], [9.126, 0.068, 20.664], [1.029, 7.008, 22.82], [6.28, 7.006, 22.825], [3.693, 5.256, 23.921], [3.692, 1.758, 23.924], [4.842, 7.006, 24.349], [7.962, 5.338, 20.167], [3.693, 8.755, 23.923], [7.685, 1.757, 22.342], [7.649, 0.007, 24.295], [5.193, 6.992, 19.001], [6.418, 1.831, 18.885], [1.391, 1.412, 11.082], [3.238, 9.05, 12.391], [3.821, 3.422, 20.342], [4.202, 3.592, 13.508], [5.004, 7.007, 15.086], [7.775, 8.934, 16.868], [6.646, 8.427, 18.621], [7.494, 2.135, 16.346], [3.631, 5.503, 15.085], [6.436, -0.14, 17.077], [2.55, 3.544, 16.788], [2.583, 9.881, 10.937], [3.866, 1.621, 18.349], [6.524, -0.102, 20.543], [5.062, 3.215, 16.843], [10.266, 6.421, 14.902], [9.341, 5.124, 18.617], [1.517, 6.689, 16.793], [2.893, 5.476, 16.899]]}, "run_times": ["melt and quench of 2 cells with the learned potential PET-MAD, 64 runs (164 atoms): 2,117 to 5,622 s each on 4 vCPUs (AMD EPYC, Intel Xeon).", "r²SCAN relaxation, 128 runs (164 atoms): 115 to 777 s each on 16 vCPUs (AMD EPYC, Intel Xeon).", "HSE06 single point, 4 runs (164 atoms): 643 to 810 s each on 16 vCPUs (AMD EPYC)."]}